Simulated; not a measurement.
{"formula": "Ca5FeO6", "space_group": "C2/m", "property": "band gap", "method": {"name": "HSE06, without phonons or spin–orbit coupling", "program": "dft", "known_error": "In our tests on 44 magnetic insulators of 3d metals, HSE06 missed the measured gap, mostly an edge of absorption, by 0.7 eV on average, and was usually too wide."}, "notes": ["Those differ slightly, which adds to the error of any difference between the runs, and can by itself fail a check.", "Whether the gap is direct is judged in the zone of the magnetic cell, which is twice as large as the crystal's primitive cell and folds its bands.", "Excitations within a partly filled d shell can absorb light far below this gap.", "The remaining notes are on the crystal's structure and ground state.", "r²SCAN+U can choose the wrong magnetic order, or give one to a crystal that really has none."], "caution": "The crystal's structure or ground state is in some doubt; see the notes after the results.", "values": {"band_gap_eV": 3.42, "gap_type": "indirect", "least_direct_gap_eV": 3.46, "sizes_of_the_largest_moments_within_atomic_spheres_μB": {"Fe": 3.51}}, "structure": {"cell": {"a": 5.752, "b": 10.073, "c": 5.743, "beta": 108.51}, "sites": [["Ca", "2a", 0, 0, 0], ["Ca", "4g", 0, 0.335, 0], ["Ca", "4h", 0, 0.1695, 0.5], ["Fe", "2d", 0, 0.5, 0.5], ["O", "4i", 0.2674, 0, 0.7313], ["O", "8j", 0.2484, 0.1646, 0.2476]], "relaxed_in": "r²SCAN+U (U = 2.5 eV on Fe)", "starting_structure": "a calculated one from the Alexandria database"}, "ground_state": {"method": "r²SCAN+U", "program": "dft", "energy_above_hull_meV_per_atom": 34, "band_gap_eV": 2.93, "magnetic_order": "antiferromagnetic", "kind_of_order_is_decided_in_this_method": false}, "notes_on_the_results": {"notes": ["The remaining notes are on the crystal's structure and ground state.", "The lowest calculated mixture of competing phases rests on the fitted energy of Fe, with which that metal's compounds are usually off by 0.1 eV for each of its atoms, and seldom by over 0.3. Alloys and other metal-rich compounds of Fe are left out in r²SCAN+U, and one of them might lower the mixture.", "The magnetic order is undecided, since the lowest states are too close to rank with confidence.", "The gap depends on the order: in r²SCAN+U and on the same k-points, another state, with a net moment of 4.0 μB per formula unit, has a gap that is 0.25 eV narrower."]}, "run_times": {"this_property": ["HSE06 single point with band energies (24 atoms, 24 k-points, bands at 3 k-points, spin-polarised): 73 s on 16 vCPUs (AMD EPYC).", "PBEsol+U single point, 2 runs (24 atoms, 12 k-points, spin-polarised): 7 to 13 s each on 4 vCPUs (AMD EPYC).", "PBEsol+U search for the lowest filling of the orbitals (24 atoms, 12 k-points, spin-polarised, light settings): 44 s on 4 vCPUs (AMD EPYC).", "HSE06 single point with band energies (24 atoms, 24 k-points, bands at 3 k-points, spin-polarised): 4.5 min on 16 vCPUs (AMD EPYC).", "Together these used 96 vCPU-minutes."]}}